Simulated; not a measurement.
{"formula": "GaAlSb2", "space_group": "R3m", "property": "point defect", "of": {"defect": "Mg on Al's site"}, "method": {"name": "HSE06 supercell at one k-point, with the atoms held where r²SCAN+rVV10 left them after a search in PBEsol, and corrected for its size", "program": "VASP 6.6.1, with our DFT code for the band gap and the permittivities, and pydefect 0.10.1 for the correction", "known_error": "Only two deep acceptors' levels were checked, which were 0.06 and 0.13 eV deeper than measured."}, "notes": ["Charges from +1 to −1 were calculated, in a supercell of 48 atoms whose images lie 11.5 Å apart. There, at one mean-value k-point, away from Γ, VASP relaxed six defect structures with PBEsol, and then, with r²SCAN+rVV10, the best at each charge that the defect held. A relaxation stops, often at its first step in the second functional, once it is predicted to gain under 4 meV more in the first or 8 meV in the second, and that gain is counted. One that runs out of steps may have up to 50 meV left. The size correction (after Kumagai and Oba) uses a static permittivity of 13.6 to 13.8 by axis.", "Only the nearest neighbours are listed, so longer bonds may be left out.", "A shallow level's depth isn't the hybrid's own, since the model takes its mass and permittivity from the study in r²SCAN.", "The remaining notes are on the crystal's structure and ground state.", "Without spin–orbit coupling, a narrow gap in r²SCAN+rVV10 of a compound of Sb, Te, Hg or Tl can be too wide as well as too narrow.", "With spin–orbit coupling a gap in r²SCAN+rVV10 is usually too narrow, so it needn't be nearer the real one than the gap without."], "caution": "Some of these results are doubtful; see the notes after them.", "values": {"host_band_gap_eV": 1.05, "stable_charges": [0, -1], "transition_levels": [{"charges": "0/-1", "above_valence_band_eV": 0.03, "below_conduction_band_eV": 1.02, "kind": "shallow acceptor"}]}, "structure": {"cell": {"a": 4.338, "c": 21.234}, "sites": [["Ga", "3a", 0, 0, 0], ["Al", "3a", 0, 0, 0.4997], ["Sb", "3a", 0, 0, 0.1246], ["Sb", "3a", 0, 0, 0.6253]], "relaxed_in": "r²SCAN+rVV10", "starting_structure": "a calculated one from the Materials Project"}, "ground_state": {"method": "r²SCAN+rVV10", "program": "our DFT code", "energy_above_hull_meV_per_atom": 3, "magnetic_order": "none"}, "notes_on_the_results": {"notes": ["VASP then ran HSE06 on two of the defect's structures and on the perfect cell, with the atoms held. Those are the states that were stable in r²SCAN or might become so, and the hybrid hasn't tested any other charge. The valence-band top is the perfect cell's highest level, moved by r²SCAN's step from its k-point to the true top, and the gap of 1.0 eV is HSE06's by our DFT code. These values leave out spin–orbit coupling, which narrows the ground state's gap by 0.21 eV.", "As the Fermi level rises through the gap, the defect's charge goes from 0 to −1. (0/−1) is shallow: no deeper state of its hole was found, and a hydrogen-like model with a calculated band mass of 0.35 free-electron masses binds it by roughly 0.025 eV. No positive state was found to be stable in the gap.", "Counting from the valence-band top, the study from r²SCAN+rVV10's energies, in the same gap, has (0/−1) shallow, about 0.025 eV from the valence-band top by a hydrogen-like model.", "At a charge of −1, it has 4 Sb at 2.73 Å, where Al had 4 Sb at 2.66 Å.", "In HSE06 some of the charge is in a band at a charge of 0, so that state is left out.", "These further numbers aren't settled. A state at a charge of 0 isn't counted, since some of the charge is in a band. If it is counted, then by HSE06's own states, at 0 and −1, (0/−1) lies 0.17 eV above the valence-band top. The energy of so spread a hole depends on the cell. At its one k-point, the perfect crystal's highest filled level lies 0.11 eV below the valence-band top, and the hole gains up to 0.09 eV by exchange with itself."]}, "run_times": {"this_property": ["Our DFT code, r²SCAN single point, 2 runs (4 atoms): 5 s (108 k-points) and 8 s (392 k-points) on 4 vCPUs (AMD EPYC).", "Our DFT code, r²SCAN single point with band energies, 4 runs (4 atoms, 196 k-points): from 6 s (bands at 4 k-points) to 12 s (bands at 98 k-points) on 4 vCPUs, summing to 32 s.", "Our DFT code, HSE06 single point with band energies (4 atoms, 108 k-points, bands at 1 k-point): 20 s on 16 vCPUs (AMD EPYC).", "Our DFT code, r²SCAN DFPT Γ-point phonons, permittivity and Born charges with their ground state (4 atoms, 392 k-points, further k-points of its own for the field's response): 2.6 min on 4 vCPUs (Intel Xeon 6975P-C).", "pydefect, finite-size charge corrections, 6 runs: 2 to 3 s each on 4 vCPUs, summing to 13 s.", "Its runs, timed or not, include those on the perfect crystal, and the semilocal search for the defect's structures."]}}